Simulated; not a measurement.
{"material": "amorphous La₆₆Hf₂₉Al₅ oxide", "family": "amorphous high-κ oxides", "design": {"base": "La", "second": "Hf", "second_percent": 29, "third": "Al", "third_percent": 5, "fourth": null, "fourth_percent": 0, "nitrogen": 0}, "nominal_atomic_percent": {"Al": 1.89, "Hf": 10.96, "La": 24.95, "O": 62.19}, "method": "One cell of this glass, which learned potentials quenched from the melt and DFT then relaxed. One cell's values scatter about the glass's. Springs kept the hot anions from pairing. So fast a quench leaves more disorder than a real glass has, and the composition may really crystallise or unmix. VASP then calculated the cells in r²SCAN+rVV10 at one k-point, without spin. A cell counts as relaxed if no force is over 0.15 eV/Å. A learned potential proposes how the ions follow a strain or a field, and directions in which it slides are pinned. That can leave one cell's modulus a fifth too high. The moduli are Voigt's averages, an upper bound. Neighbours are counted within 1.32 times the cation's usual distance to its three nearest anions, and their means are over the cations. The mean bond length averages each kind of bond's median. The formation energy is from the elements' crystals and molecules, whose runs had their own cutoff and k-meshes, with no correction. The electrons' responses are plain r²SCAN's. The spectrum is of independent electrons on a finer mesh, with the empty bands raised by HSE06's shift. Tauc's line is fitted where α is 30,000 to 200,000 per cm, and no gap is given where it ends well below the cells' lowest transitions. The index is at 633 nm, from ε∞ in a finite field, with that spectrum's dispersion.", "check_against_measurements": {"summary": "Against measurements on dense films and bulk glasses of oxides and oxynitrides, this method's mean error, and its root-mean-square error in a change, were: density 1% low and 5% (45 cases); Young's modulus 18% low and 21% (29 cases); index 1% high and 3% (34 cases); dielectric constant κ 3% low and 37% (76 cases); Tauc gap 13% low and 23% (31 cases, and 1 with no value). Over amorphous materials of all sorts, they were 1% high and 2% for 50 bond lengths, and 1% high and 13% for 53 coordination numbers. No formation energy or thermal conductivity was compared.", "properties": {"density": {"bar": "met", "least_change_taken_as_resolved": "12%"}, "Young's modulus": {"bar": "missed, with an error in a change of 21% (23% among films), against a bar of 11% and 64% for predicting no change", "least_change_taken_as_resolved": "26%"}, "refractive index": {"bar": "missed, with an error in a change of 4.1% among films, against a bar of 3.5% and 19% for predicting no change", "least_change_taken_as_resolved": "7%"}, "dielectric constant κ": {"bar": "missed, with an error in a change of 37% (45% among films), against a bar of 15% and 90% for predicting no change", "least_change_taken_as_resolved": "57%"}, "Tauc gap": {"bar": "missed, with an error in a change of 23%, against a bar of 9% and 39% for predicting no change", "least_change_taken_as_resolved": "26%"}, "mean bond length": {"bar": "missed, with an error in a change of 2.7% among films, against a bar of 2% and 22% for predicting no change", "least_change_taken_as_resolved": "4%"}, "mean coordination number": {"bar": "missed, with an error in a change of 13% (15% among films), against a bar of 10% and 69% for predicting no change", "least_change_taken_as_resolved": "17%"}}}, "known_limit": "In the comparison with measurements, five of nine films with much La or Zr had a calculated κ of 1.6 to 1.8 times the measured one, though two of LaLuO₃ had a third too little. So a rise in κ that comes from adding either may not be real.", "atoms_in_the_cell": {"Al": 2, "Hf": 11, "La": 24, "O": 61}, "density_g_per_cm3": 6.839, "youngs_modulus_gpa": 79.852, "mean_coordination": 6.189, "mean_bond_length_angstrom": 2.337, "formation_energy_ev_per_atom": -3.689, "bulk_modulus_gpa": 83.196, "shear_modulus_gpa": 29.795, "failures": [], "structure_from_the_learned_potential": {"cubic_cell_side_angstrom": 11.565, "positions_angstrom": {"Al": [[1.284, 3.372, 3.108], [10.798, 2.697, 9.859]], "Hf": [[1.846, 8.413, 5.804], [8.269, 10.883, 1.718], [5.078, 0.174, 9.515], [5.752, 4.948, 1.361], [7.69, 4.272, 3.876], [2.859, 1.192, 7.489], [4.204, 10.822, 1.106], [9.668, 8.956, 9.97], [8.632, 1.301, 5.042], [8.894, 7.012, 1.646], [3.123, 6.334, 11.194]], "La": [[6.336, 3.081, 6.793], [2.66, 2.326, 11.45], [4.868, 2.235, 3.269], [11.273, 11.51, 0.317], [2.873, 4.145, 5.724], [10.936, 3.078, 6.715], [11.104, 5.724, 4.193], [7.112, 9.677, 7.082], [7.026, 2.056, 0.222], [5.066, 4.019, 9.56], [4.273, 10.639, 5.235], [8.726, 5.199, 10.164], [11.496, 10.843, 7.442], [5.276, 7.662, 3.222], [9.679, 9.22, 4.2], [8.343, 6.324, 7.016], [2.173, 9.36, 9.789], [6.267, 8.46, 10.966], [0.394, 6.307, 8.199], [8.437, 0.884, 8.689], [10.157, 3.23, 1.534], [1.293, 8.699, 2.117], [4.559, 7.031, 7.92], [0.745, 0.273, 4.033]], "O": [[6.89, 2.372, 4.574], [6.374, 1.884, 9.393], [4.916, 6.618, 10.327], [0.845, 8.671, 7.614], [4.086, 6.123, 1.401], [9.212, 1.06, 1.249], [8.611, 11.331, 3.705], [4.516, 0.822, 11.434], [10.742, 1.407, 8.642], [9.345, 10.149, 8.391], [4.57, 11.441, 7.595], [7.128, 4.944, 5.678], [8.786, 5.953, 3.48], [0.762, 1.877, 2.34], [10.598, 0.752, 5.586], [2.883, 4.438, 10.711], [11.287, 10.491, 2.367], [4.393, 9.972, 10.454], [1.719, 2.828, 7.245], [10.941, 4.254, 9.063], [0.319, 9.504, 4.996], [2.203, 10.652, 0.726], [9.563, 5.344, 0.742], [3.918, 0.059, 2.962], [9.953, 7.164, 8.947], [1.863, 7.767, 0.161], [2.087, 11.512, 5.953], [6.832, 6.715, 1.514], [10.472, 5.451, 6.448], [8.689, 8.361, 6.019], [1.562, 6.458, 5.814], [4.784, 3.14, 1.059], [5.866, 9.059, 4.949], [8.673, 2.513, 6.848], [6.801, 10.742, 9.399], [7.129, 4.753, 8.447], [7.564, 0.27, 6.434], [0.697, 3.616, 4.776], [8.571, 7.677, 11.2], [3.556, 8.793, 6.76], [3.704, 1.95, 9.215], [2.982, 3.418, 3.418], [6.45, 11.452, 1.37], [9.415, 3.106, 4.075], [0.263, 2.236, 11.19], [6.676, 7.858, 8.46], [10.738, 7.594, 2.613], [5.696, 4.824, 3.383], [2.892, 8.7, 3.987], [0.393, 4.637, 2.324], [2.532, 6.977, 9.211], [9.138, 2.758, 10.556], [6.674, 4.414, 11.164], [4.442, 4.793, 7.374], [9.092, 10.358, 11.436], [4.93, 8.996, 1.426], [11.47, 9.625, 10.353], [1.79, 11.474, 8.708], [8.266, 8.929, 2.3], [7.481, 3.538, 1.957], [4.147, 2.11, 5.881]]}}, "structure_relaxed_by_dft": {"cubic_cell_side_angstrom": 11.539, "positions_angstrom": {"Al": [[1.365, 3.422, 3.09], [10.745, 2.696, 9.831]], "Hf": [[1.874, 8.382, 5.8], [8.259, 10.855, 1.673], [5.045, 0.183, 9.486], [5.743, 4.937, 1.373], [7.695, 4.246, 3.861], [2.848, 1.166, 7.455], [4.193, 10.799, 1.089], [9.624, 8.936, 9.909], [8.577, 1.269, 5.017], [8.899, 6.995, 1.638], [3.093, 6.323, 11.222]], "La": [[6.322, 3.096, 6.787], [2.61, 2.315, 0.006], [4.787, 2.274, 3.365], [11.252, 11.483, 0.245], [2.801, 4.166, 5.788], [10.871, 3.055, 6.675], [11.109, 5.728, 4.164], [7.097, 9.645, 7.073], [6.965, 2.047, 0.246], [4.991, 3.977, 9.541], [4.289, 10.59, 5.214], [8.648, 5.2, 10.134], [11.463, 10.804, 7.427], [5.231, 7.6, 3.236], [9.677, 9.257, 4.171], [8.35, 6.328, 6.977], [2.176, 9.31, 9.77], [6.288, 8.47, 11.004], [0.384, 6.285, 8.19], [8.401, 0.867, 8.684], [10.131, 3.251, 1.511], [1.299, 8.735, 2.16], [4.603, 7.029, 7.973], [0.765, 0.345, 3.997]], "O": [[6.859, 2.37, 4.546], [6.349, 1.875, 9.387], [4.885, 6.663, 10.368], [0.842, 8.638, 7.575], [4.067, 6.091, 1.44], [9.181, 1.071, 1.23], [8.501, 11.303, 3.668], [4.484, 0.856, 11.405], [10.705, 1.365, 8.661], [9.308, 10.131, 8.331], [4.564, 11.404, 7.552], [7.153, 4.926, 5.663], [8.817, 5.905, 3.454], [1.072, 1.905, 2.252], [10.537, 0.669, 5.542], [2.879, 4.413, 10.759], [11.217, 10.551, 2.35], [4.374, 9.968, 10.453], [1.658, 2.765, 7.227], [10.885, 4.233, 9.004], [0.39, 9.427, 4.87], [2.172, 10.658, 0.702], [9.572, 5.336, 0.707], [3.9, 0.071, 2.954], [9.919, 7.132, 8.91], [1.833, 7.759, 0.214], [2.08, 11.444, 5.91], [6.834, 6.704, 1.505], [10.465, 5.427, 6.401], [8.72, 8.36, 5.989], [1.576, 6.426, 5.797], [4.787, 3.108, 1.148], [5.851, 8.979, 4.995], [8.634, 2.467, 6.835], [6.765, 10.706, 9.379], [7.068, 4.753, 8.417], [7.481, 0.262, 6.401], [0.672, 3.505, 4.722], [8.577, 7.656, 11.182], [3.565, 8.748, 6.801], [3.689, 1.93, 9.16], [3.028, 3.654, 3.49], [6.423, 11.331, 1.254], [9.406, 3.046, 4.067], [0.22, 2.25, 11.183], [6.749, 7.829, 8.498], [10.728, 7.601, 2.601], [5.731, 4.845, 3.394], [2.958, 8.637, 3.996], [0.42, 4.639, 2.301], [2.508, 6.929, 9.229], [9.091, 2.769, 10.532], [6.603, 4.405, 11.128], [4.395, 4.814, 7.377], [9.066, 10.347, 11.347], [4.872, 8.963, 1.452], [11.43, 9.599, 10.256], [1.794, 11.415, 8.676], [8.288, 8.911, 2.247], [7.509, 3.578, 1.92], [4.11, 2.115, 5.861]]}}, "run_times": ["melt and quench on the learned potential PET-MAD-S 1.6 (with VASP's single points, to correct its pressure), 6 runs (98 to 103 atoms): 11,442 to 23,332 s each on 4 vCPUs (AMD EPYC).", "r²SCAN+rVV10 relaxation in VASP, 6 runs (98 to 103 atoms): 944 to 6,730 s each on 16 vCPUs (AMD EPYC, Intel Xeon).", "r²SCAN response to a field in VASP, 4 runs (98 to 103 atoms): 3,233 to 5,608 s each on 16 vCPUs (AMD EPYC).", "r²SCAN+rVV10 force constants in VASP, 4 runs (98 to 103 atoms): 1,267 to 2,092 s each on 16 vCPUs (AMD EPYC).", "r²SCAN+rVV10 elastic constants in VASP, 6 runs (98 to 103 atoms): 1,986 to 5,369 s each on 16 vCPUs (AMD EPYC, Intel Xeon).", "HSE06 levels in VASP, 4 runs (98 to 103 atoms): 440 to 731 s each on 16 vCPUs (AMD EPYC, Intel Xeon).", "r²SCAN optical spectrum in VASP, 4 runs (98 to 103 atoms): 1,007 to 1,163 s each on 16 vCPUs (AMD EPYC, Intel Xeon)."]}